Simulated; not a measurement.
{"formula": "Co5B2P", "space_group": "I4/mcm", "property": "phonon-limited electrical resistivity", "method": {"name": "An attempt at harmonic phonons and their coupling to each spin's electrons by linear response in PBEsol, without spin–orbit coupling", "program": "dft", "known_error": "It leaves out magnons and disorder of the spins, and in our tests it gave 0.24 to 0.79 times the measured resistivities of seven magnets that are ordered at 300 K, and Fe's current a polarisation of 21%, against 77% measured in a film (arXiv:2412.20531)."}, "notes": ["It's in PBEsol since we don't run r²SCAN's linear response on magnets.", "The remaining notes are on the crystal's structure and ground state.", "r²SCAN puts the magnetic metals Cr, Fe and Co too low in energy beside many of their compounds, so one that has been made can seem unstable, most of all where that element is among its competing phases.", "r²SCAN can give a metal moments that are too large, or that the real one lacks, and can choose the wrong order."], "caution": "Some of these results are doubtful; see the notes after them.", "structure": {"cell": {"a": 5.439, "c": 9.88}, "sites": [["Co", "4c", 0, 0, 0], ["Co", "16l", 0.1649, 0.6649, 0.1396], ["B", "8h", 0.3776, 0.8776, 0], ["P", "4a", 0, 0, 0.25]], "relaxed_in": "r²SCAN", "starting_structure": "a calculated one from the Materials Project"}, "values": {"resistivity_300K_microohm_cm": null}, "ground_state": {"method": "r²SCAN", "program": "dft", "energy_above_hull_meV_per_atom": 62, "magnetic_order": "ferromagnetic"}, "notes_on_the_results": {"notes": ["No value is given. PBEsol loses or turns 68% of its moments, so the response would be of another state than the ground state's. Either state may be the real one.", "In PBEsol it has an imaginary harmonic phonon, of 12.1i meV at q = (0, 0, 1) in the reciprocal axes of the cell that is given. In this magnetic order the crystal may distort, or be held by its atoms' own motion, or the functional may be wrong. In that phonon, Co has 71% of the atoms' mean square displacement and P 29%. That displacement is 51% along c and 49% in the plane of a and b. Of the mean square motion between Co and its nearest neighbours (B and P), 3% is along the bonds and the rest across them. The run stops at the first phonon past about 2.5i meV, so any that it hadn't reached may be more strongly imaginary.", "The run wasn't on the structure given, but on the one to which it relaxes again in PBEsol."]}, "run_times": {"this_property": ["PBEsol single point, 2 runs (16 atoms, spin-polarised): 17 s (75 k-points) and 44 s (600 k-points) on 4 vCPUs (Intel Xeon).", "PBEsol relaxation (16 atoms, 245 k-points, spin-polarised, 8 steps): 18 s on 16 vCPUs (Intel Xeon).", "PBEsol DFPT electron–phonon coupling with its ground state and Boltzmann resistivity, stopped early after an imaginary phonon (16 atoms, 128 k-points, 16-point q-mesh, spin-polarised): 18 min on 60 vCPUs (Intel Xeon).", "Together these used 18 vCPU-hours."]}}